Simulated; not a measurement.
{"formula": "Y2Zn5Si", "space_group": "Cmcm", "property": "plasma frequency and Fermi velocity", "method": {"name": "r²SCAN", "program": "The DFT code and BoltzTraP2 26.3.1", "known_error": "In our tests on 28 metals, its plasma frequencies missed the measured ones by 13% in the median and were mostly too high, most of all in the magnets Fe and FeSn, at 1.7 and 2.6 times the measured."}, "notes": ["BoltzTraP2 interpolated the bands from 918 irreducible k-points. The sums over the Fermi surface are at 300 K, without spin–orbit coupling. The plasma frequency is Drude's, unscreened. All electrons are taken to have one mean free path λ, which isn't calculated. Correlations that make electrons heavier are left out."], "values": {"plasma_frequency_eV": 3.39, "rms_fermi_velocity_1e5_m_per_s": 4.58, "resistivity_times_mean_free_path_1e-16_ohm_m2": 21.8, "lowest_plasma_frequency_eV": 2.2, "highest_plasma_frequency_eV": 4.53, "resistivity_times_mean_free_path_along_best_axis_1e-16_ohm_m2": 13.0, "resistivity_times_mean_free_path_along_worst_axis_1e-16_ohm_m2": 47.9}, "structure": {"cell": {"a": 4.242, "b": 15.665, "c": 8.693}, "sites": [["Y", "4a", 0, 0, 0], ["Y", "4c", 0, 0.1999, 0.25], ["Zn", "4c", 0, 0.4008, 0.25], ["Zn", "8f", 0, 0.1872, 0.6068], ["Zn", "8f", 0, 0.3509, 0.5244], ["Si", "4c", 0, 0.5548, 0.25]], "relaxed_in": "r²SCAN", "starting_structure": "a calculated one from the Alexandria database"}, "ground_state": {"method": "r²SCAN", "program": "dft", "energy_above_hull_meV_per_atom": 0, "magnetic_order": "none"}, "notes_on_the_results": {"notes": ["The plasma frequency is 4.53 eV along a, 3.04 along c and 2.20 along b, with a root mean square of 3.39. On their own k-mesh, these sums have 0.38 states per eV and atom at the Fermi level.", "The resistivity times λ is 13.0 × 10⁻¹⁶ Ω m² along a, 25.2 along c and 47.9 along b, with a harmonic mean of 21.8."]}, "run_times": {"this_property": ["r²SCAN single point with band energies, 7 runs (16 atoms, 162 k-points): from 12 s (bands at 64 k-points) to 46 s (bands at 918 k-points) on 16 vCPUs (AMD EPYC), summing to 3.6 min.", "BoltzTraP2, band interpolation and Boltzmann transport, 4 runs (16 atoms): from 3 s (6 bands, 64 irreducible k-points) to 6 s (7 bands, 918 irreducible k-points) on 4 vCPUs, summing to 15 s.", "Together these used 58 vCPU-minutes."]}}